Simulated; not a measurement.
{"formula": "RaAc2Mn2O7", "space_group": "I4/mmm", "property": "band gap", "method": {"name": "HSE06, without phonons or spin–orbit coupling", "program": "dft", "known_error": "In our tests HSE06 and r²SCAN disagreed on which magnets are half-metals, as on Co₂MnSi and Co₂FeSi, and we have no test of one spin's gap against measurement."}, "notes": ["HSE06 exaggerates a metal's splitting of the spins, and can make a half-metal of one that really has no such gap, or no moments.", "The calculation keeps the crystal's symmetry, so it could miss a gap that needs orbitals or charges to order, or atoms to pair.", "The remaining notes are on the crystal's structure and ground state.", "Nearly all the compounds of Ra from which the hull is built are copies of like elements' compounds, so a missing competing phase is likelier than usual.", "r²SCAN+U can choose the wrong magnetic order, or give one to a crystal that really has none."], "caution": "The crystal's structure or ground state is in some doubt; see the notes after the results.", "structure": {"cell": {"a": 4.006, "c": 21.383}, "sites": [["Ra", "2a", 0, 0, 0], ["Mn", "4e", 0, 0, 0.4045], ["Ac", "4e", 0, 0, 0.1806], ["O", "2b", 0, 0, 0.5], ["O", "4e", 0, 0, 0.2983], ["O", "8g", 0, 0.5, 0.1035]], "relaxed_in": "r²SCAN+U (U = 1.7 eV on Mn)", "starting_structure": "a guess, made by putting other elements into another crystal's structure, with its cell estimated from like compounds, by learned potentials and a fit to DFT's volumes"}, "values": {"band_gap_eV": 0.0, "gap_of_one_spin_eV": 4.7, "sizes_of_the_largest_moments_within_atomic_spheres_μB": {"Mn": 3.57}}, "ground_state": {"method": "r²SCAN+U", "program": "dft", "energy_above_hull_meV_per_atom": 0, "band_gap_eV": 0.0, "band_gap_with_spin_orbit_eV": 0.0, "magnetic_order": "ferromagnetic", "kind_of_order_is_decided_in_this_method": false}, "notes_on_the_results": {"notes": ["It is a half-metal in HSE06: the minority spin has a gap of 4.70 eV, with the Fermi level about 2.3 eV above the gap's lower edge.", "In r²SCAN+U it is a half-metal too.", "The remaining notes are on the crystal's structure and ground state.", "The magnetic order is undecided, since the lowest states are too close to rank with confidence.", "The Mn ions lie on a symmetry axis and, by a rough count from the net moment, may have their d level partly filled, and no run started from a Jahn–Teller distortion that alternates from ion to ion. So r²SCAN+U could have missed a gap that needs such a distortion, or an order of the orbitals or charges.", "The crystal comes out as a metal with its U, which suits insulators: a U favours moments, and an order of charges or orbitals that would open a gap can be missed."]}, "run_times": {"this_property": ["HSE06 single point with band energies, 2 runs (12 atoms, 147 k-points, bands at 4 k-points, spin-polarised): 93 s to 2.2 min each on 32 vCPUs (Intel Xeon).", "PBEsol+U single point, 6 runs (12 atoms, 25 k-points, spin-polarised): 26 to 44 s each on 4 vCPUs (Intel Xeon), summing to 3.5 min.", "PBEsol+U search for the lowest filling of the orbitals (12 atoms, 25 k-points, spin-polarised, light settings): 34 s on 4 vCPUs (Intel Xeon).", "Together these used 2.3 vCPU-hours."]}}